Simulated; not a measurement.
{"molecule": "TaF5(PH3)", "what": "The cross section and rate for the ionisation of pentafluoro(phosphine)tantalum by electrons, with its polarisability, in the gas", "formula": "H3F5PTa", "ligands": {"PH3": "phosphine"}, "about": "Each species is calculated as one molecule in vacuum, in its lowest form found. Molecules are chosen to fill series, and some have never been made.", "series": ["The ions of TaF5L (L neutral), in the gas"], "method": {"structure": "The lowest form found of the neutral, a singlet, from starts that the learned potential OrbMol-v2 proposed. It was relaxed in ωB97X-D3(BJ), in PySCF.", "cross_section": "The binary-encounter-Bethe (BEB) model of Kim and Rudd (Phys. Rev. A 50, 3954), a formula with no fitted constant, on the binding and kinetic energies of Hartree–Fock orbitals from PySCF 2.15.1. Those are in def2-TZVP. The level with the largest share (94%) of the orbital that ωB97X-D3(BJ)'s ion lacks is moved to ωB97M-V's vertical ionisation energy, as is any that lies above that, and the others keep Hartree–Fock's energies, which are often too deep. The rates depend strongly on those levels, so they're rougher than the peak. It's the total over all the ions that a collision gives, but leaves out excitation followed by autoionisation. Orbitals of like energies are listed together. Atoms beyond Ne have that basis uncontracted, and SBKJC core potentials, after Huo and Kim (Chem. Phys. Lett. 319, 576). Ionisation from those cores is left out.", "on_G₀W₀'s_levels": "The same sum, on ωB97X-D3(BJ)'s orbitals in that basis, with their binding energies from PySCF's G₀W₀ (density-fitted, by analytic continuation), and with no level moved. Each estimates a band of the photoelectron spectrum, without spin–orbit coupling, though beyond about 20 eV a real band often breaks up into satellites. Levels that DFT puts deeper than 40 eV only keep DFT's energies, and are marked so. A level's make-up is Löwdin's, in the free atoms' orbitals.", "dipole_and_polarisability": "ωB97M-V without its VV10 term, in PySCF, with all electrons in x2c-TZVPPall and diffuse functions. The polarisability is the electronic part alone, from the dipole in small static fields."}, "checks_against_measurements": ["On 1 measured peak cross section of a transition metal's compound, BEB on Hartree–Fock's levels is off by 0.30 Å² (2.0%), but that is too few to judge. BEB on G₀W₀'s levels is off by 9.7%.", "The rates, and the cross sections away from the peak, aren't checked.", "On 23 measured first photoelectron bands of transition metals' compounds (mostly closed shells), G₀W₀ is off by a mean of 0.25 eV (2.6%) and at most 0.7 eV, which passes the limit of 5% that was set beforehand. Their deeper levels aren't checked.", "On 16 measured polarisabilities (of hydrides, halides, three metallocenes and OsO4), ωB97M-V is off by a mean of 0.31 Å³ (3.6%), which passes the limit of 6% that was set beforehand, as do its trends. It had no case like this one, so this counts as unchecked."], "vertical_ionisation_energy_eV": {"ωB97M-V": 12.0, "PBE0-D3(BJ)": 11.78, "r²SCAN-D4": 11.51, "B2GP-PLYP-D3(BJ)": 11.95, "CCSD(T)": 12.09}, "Hartree–Fock_orbitals_[binding_eV,kinetic_eV,electrons]": [[13.0, 27.3, 2, "moved to the ionisation energy"], [16.3, 21.5, 4], [16.7, 89.4, 2], [17.4, 84.6, 10], [18.0, 79.7, 6], [19.3, 73.9, 8], [20.0, 78.2, 4], [25.3, 10.6, 2], [41.7, 107.6, 4], [42.8, 104.6, 6], [54.2, 47.9, 6], [92.9, 36.3, 2], [715.5, 1013.4, 10]], "BEB_cross_section_Å²": {"12 eV": 0.000309, "15 eV": 0.282, "20 eV": 1.52, "30 eV": 5.31, "50 eV": 9.23, "70 eV": 10.8, "100 eV": 11.5, "200 eV": 10.3, "500 eV": 6.72, "1000 eV": 4.26}, "its_peak": {"eV": 106, "Å²": 11.5}, "BEB_rate_coefficient_for_Maxwellian_electrons_m³_per_s": {"kT = 2 eV": {"value": 4.6e-17, "with_the_methods'_highest_and_lowest_ionisation_energies": [4.4e-17, 5.9e-17]}, "kT = 3 eV": {"value": 6.1e-16, "with_the_methods'_highest_and_lowest_ionisation_energies": [6e-16, 7e-16]}, "kT = 5 eV": {"value": 6.4e-15, "with_the_methods'_highest_and_lowest_ionisation_energies": [6.3e-15, 6.8e-15]}, "kT = 10 eV": {"value": 5e-14, "with_the_methods'_highest_and_lowest_ionisation_energies": [4.9e-14, 5.1e-14]}}, "on_G₀W₀'s_levels": {"G₀W₀_levels_[binding_eV,kinetic_eV,electrons,make-up]": [[12.2, 35.1, 2, "55% P 3p, 22% F 2p"], [14.2, 92.0, 2, "100% F 2p"], [14.8, 84.7, 10, "95% F 2p"], [15.4, 73.0, 6, "82% F 2p"], [15.7, 38.6, 2, "33% P 3p, 32% H 1s"], [15.7, 41.1, 2, "36% F 2p, 31% P 3p"], [16.7, 68.0, 6, "75% F 2p, 21% Ta 5d"], [17.0, 77.3, 4, "82% F 2p"], [17.3, 78.7, 2, "81% F 2p"], [22.8, 10.5, 2, "58% P 3s, 36% H 1s"], [35.7, 109.9, 4, "95% F 2s"], [36.6, 105.8, 6, "86% F 2s"], [48.6, 46.9, 6, "94% Ta 5p", "DFT's"], [82.8, 36.6, 2, "98% Ta 5s", "DFT's"], [673.8, 1012.9, 10, "100% F 1s", "DFT's"]], "BEB_cross_section_Å²": {"15 eV": 0.266, "20 eV": 2.64, "30 eV": 7.04, "50 eV": 11.4, "70 eV": 13.2, "100 eV": 13.8, "200 eV": 12.2, "500 eV": 7.87, "1000 eV": 4.96}, "its_peak": {"eV": 102, "Å²": 13.8}, "BEB_rate_coefficient_for_Maxwellian_electrons_m³_per_s": {"kT = 2 eV": 6.4e-17, "kT = 3 eV": 9.1e-16, "kT = 5 eV": 9.2e-15, "kT = 10 eV": 6.6e-14}, "agreement": "Its first level, at 12.22 eV, is 2% above ωB97M-V's vertical ionisation energy. Its peak is 20% above that on Hartree–Fock's levels, and its rate at kT = 3 eV is 48% above theirs."}, "in_ωB97M-V": {"dipole_moment_D": 4.47, "mean_polarisability_Å³": 10.2}, "atoms_in_ωB97X-D3(BJ)_Å": "Ta 0.000 0.000 0.000; F 1.645 -0.720 -0.584; F -0.726 -1.740 -0.063; F -1.761 0.680 -0.011; F 0.358 0.118 1.819; F 0.608 1.706 -0.539; P -0.498 -0.117 -2.691; H -1.336 0.872 -3.227; H -1.102 -1.270 -3.217; H 0.609 0.000 -3.546", "run_times": ["ωB97X-D3(BJ) relaxations of a neutral species, with its vibrations, and its single points in four functionals and with spin–orbit coupling, and its ions at that structure, its Hartree–Fock orbitals and its dipole in small fields, in PySCF (10 atoms): 1,019 s on 8 vCPUs (Intel Xeon).", "ωB97X-D3(BJ) single points of a neutral and its cation, with the neutral's Hartree–Fock orbitals and G0W0 levels, in PySCF (10 atoms): 106 s on 8 vCPUs (AMD EPYC)."]}